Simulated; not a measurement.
{"material": "amorphous ZrO₂", "defect": "S in place of Zr", "method": "These results are calculated by density functional theory, in the hybrid HSE06 unless a key names another functional. The film is modelled by 6 periodic cells, with no surface, which were chosen from 12 for a low energy and a wide gap. First the learned potential PET-MAD-S 1.6 quenched them from the melt at about 70 K/ps, with springs to keep hot anions from pairing. r²SCAN then aged each by keeping whichever of over 100 local disturbances lowered it, and r²SCAN+rVV10 relaxed it to zero stress. Plain r²SCAN then relaxed its atoms once more. Each site is a random Zr atom of a cell. The film only relaxes about the defect, and isn't melted or annealed with it, so an impurity that was there during growth may be bonded otherwise. Our plane-wave PAW DFT code relaxed each charge at fixed volume and spin, first in r²SCAN (500 eV) from distorted starts and from the neighbouring charges' structures, and then in HSE06 (450 eV) from the best of those, at Γ. Spin–orbit coupling and zero-point motion are left out. Charged cells have Kumagai and Oba's correction, and vertical levels that of Gake et al., both in our own code, with the film's dielectric constants from perturbation theory in r²SCAN, at Γ in one to three of its cells.", "known_error": "In our tests, mostly on vacancies, H and main-group guests in oxides and nitrides, a site's thermodynamic level in HSE06 moved by 0.05 eV in VASP at the same structures (root mean square), by 0.2 in a cell four times as large, and by 0.2 with 60% more starts, which moved a mean of six sites by 0.1. Most hardly moved, and a few by 1 eV or more. Those starts moved HSE06's vertical levels by 0.4 eV, and formation energies in both HSE06 and r²SCAN by 0.2, apart from two sites in Si₃N₄. Where we compared them, HSE06's gaps of such cells lay from about 1.5 eV under measured ones (SiO₂ and AlN) to about 1 over (Nb₂O₅), so whether a level near an edge is in a real film's gap isn't settled.", "check_against_measurements": "In HSE06, eleven vertical levels in amorphous oxides were 0.9 eV from measured absorption, photoemission and detrapping energies (root mean square), which misses our bar of 0.6, though an absorption also has the attraction that these leave out. The error in a change was 1.2 eV, against 2.1 for predicting none. HSE06's thermodynamic levels in two silicate glasses failed against redox potentials in melts: under 80% of pairs were in order, and changes were worse than predicting none. A melt compensates each charge and these cells don't, and the errors follow the defect's charge, by about 1 eV for each unit.", "definitions": "A level is the Fermi level at which two relaxed charges are equal in energy, whatever barrier lies between them. A vertical level keeps the atoms of its first charge, and has no attraction between electron and hole. Each method's edges are its own highest filled and lowest empty levels of the same cell with nothing added. They can be tail states, and they and the film's own traps can lie on the miscoordinated atoms that a fast quench leaves. U is the level at which a charge gains an electron less that at which it loses one. It is given only at sites where every carrier is on or beside the defect, and the spin on the S changes in both steps with no bond between anions made or broken, so its mean needn't be the difference of the mean levels. A carrier counts as spread if under about half of it lies in a sphere of 15 atoms' volume. So small a cell can't hold a shallow, hydrogen-like state. A state with no unpaired electron is spin-restricted. Each method has its own state of each charge, which is the lowest that it found, except that one with a spread carrier has to be 0.7 eV lower to count, and one with a carrier trapped elsewhere 0.5 eV. Charges that weren't tried can be lower, as the film itself can trap further carriers. A bond is any contact within 0.45 Å of the covalent radii's sum that no third atom bridges at over 80°. Formation energies have the Fermi level at the method's own valence edge, and exchange atoms with orthorhombic S₈ and ω-Zr. They leave out what the glass itself gained, where undoing the defect shows a gain. If the S held all the change, its formal valence would be the charge plus 4.", "charges_tried": ["+2", "+1", "0", "−1"], "sites": 6, "levels": [{"charges": "+2/+1", "above_valence_edge_in_hse06_ev": {"mean": 4.03, "standard_deviation": 0.38, "sites": 6}, "below_conduction_edge_in_hse06_ev": {"mean": 1.18, "standard_deviation": 0.4, "sites": 6}, "above_valence_edge_by_site_in_hse06_ev": [3.7, 4.49, 4.31, 3.95, 3.49, 4.26], "above_valence_edge_in_r2scan_ev": {"mean": 2.98, "standard_deviation": 0.32, "sites": 6}}, {"charges": "+1/0", "above_valence_edge_in_hse06_ev": {"mean": 1.21, "standard_deviation": 0.29, "sites": 6}, "below_conduction_edge_in_hse06_ev": {"mean": 4.0, "standard_deviation": 0.28, "sites": 6}, "above_valence_edge_by_site_in_hse06_ev": [0.85, 1.63, 1.45, 1.02, 1.15, 1.16], "above_valence_edge_in_r2scan_ev": {"mean": 0.53, "standard_deviation": 0.28, "sites": 6}}, {"charges": "0/−1", "above_valence_edge_in_hse06_ev": {"mean": 3.9, "standard_deviation": 0.26, "sites": 6}, "below_conduction_edge_in_hse06_ev": {"mean": 1.31, "standard_deviation": 0.17, "sites": 6}, "above_valence_edge_by_site_in_hse06_ev": [3.9, 3.97, 3.99, 3.4, 4.11, 4.04], "above_valence_edge_in_r2scan_ev": {"mean": 3.05, "standard_deviation": 0.27, "sites": 6}}, {"charges": "+2/0", "above_valence_edge_in_hse06_ev": {"mean": 2.62, "standard_deviation": 0.31, "sites": 6}, "below_conduction_edge_in_hse06_ev": {"mean": 2.59, "standard_deviation": 0.32, "sites": 6}, "above_valence_edge_by_site_in_hse06_ev": [2.28, 3.06, 2.88, 2.49, 2.32, 2.71], "above_valence_edge_in_r2scan_ev": {"mean": 1.75, "standard_deviation": 0.29, "sites": 6}}], "vertical_levels": [{"from_charge": "+1", "to_charge": "+2", "above_valence_edge_in_hse06_ev": {"mean": 0.02, "standard_deviation": 0.23, "sites": 6}, "below_conduction_edge_in_hse06_ev": {"mean": 5.19, "standard_deviation": 0.24, "sites": 6}, "above_valence_edge_by_site_in_hse06_ev": [-0.24, 0.44, -0.05, 0.06, -0.13, 0.04], "notes_on_hse06": ["At 3 of the 6 sites it lies within the valence band."]}, {"from_charge": "+1", "to_charge": "0", "above_valence_edge_in_hse06_ev": {"mean": 3.22, "standard_deviation": 0.27, "sites": 6}, "below_conduction_edge_in_hse06_ev": {"mean": 1.99, "standard_deviation": 0.28, "sites": 6}, "above_valence_edge_by_site_in_hse06_ev": [2.84, 3.65, 3.05, 3.31, 3.28, 3.19]}, {"from_charge": "0", "to_charge": "+1", "above_valence_edge_in_hse06_ev": {"mean": 0.17, "standard_deviation": 0.11, "sites": 3}, "below_conduction_edge_in_hse06_ev": {"mean": 5.07, "standard_deviation": 0.14, "sites": 3}, "above_valence_edge_by_site_in_hse06_ev": [null, 0.24, 0.23, null, null, 0.05], "notes_on_hse06": ["At 3 of the 6 sites there is no value, as a carrier lay away from the defect, the orbital nearest the gap wasn't the defect's, the changed state wasn't found on it, or a calculation failed. The mean leaves such sites out."]}, {"from_charge": "−1", "to_charge": "0", "above_valence_edge_in_hse06_ev": {"mean": 1.02, "standard_deviation": 0.41, "sites": 6}, "below_conduction_edge_in_hse06_ev": {"mean": 4.19, "standard_deviation": 0.33, "sites": 6}, "above_valence_edge_by_site_in_hse06_ev": [0.86, 1.27, 1.19, 0.34, 0.95, 1.51]}], "u_by_charge_in_hse06_ev": {"+1": {"mean": -2.82, "standard_deviation": 0.26, "sites": 6}, "0": {"mean": 2.69, "standard_deviation": 0.31, "sites": 6}}, "states_in_hse06": [{"charge": "+2", "sites_where_it_is_the_lowest_of_the_charges_tried_somewhere_in_the_gap": 6, "sites_by_unpaired_electrons": {"0": 6}, "bonds_of_the_added_S": {"O": {"mean_number": 4.0, "mean_length_angstrom": 1.47}}, "formation_energy_in_r2scan_ev": {"mean": 5.12, "standard_deviation": 0.65, "sites": 6}}, {"charge": "+1", "sites_by_where_its_carriers_lie": {"on or beside the defect": 6}, "sites_where_it_is_the_lowest_of_the_charges_tried_somewhere_in_the_gap": 0, "sites_by_unpaired_electrons": {"1": 6}, "sites_by_element_with_most_spin": {"S": 4, "O": 2}, "spin_on_the_added_S_where_the_state_has_unpaired_electrons": {"mean": 0.36, "standard_deviation": 0.04, "sites": 6}, "bonds_of_the_added_S": {"O": {"mean_number": 3.3, "mean_length_angstrom": 1.55}}, "formation_energy_in_r2scan_ev": {"mean": 8.1, "standard_deviation": 0.41, "sites": 6}}, {"charge": "0", "sites_by_where_its_carriers_lie": {"on or beside the defect": 6}, "sites_where_it_is_the_lowest_of_the_charges_tried_somewhere_in_the_gap": 6, "sites_by_unpaired_electrons": {"0": 6}, "bonds_of_the_added_S": {"O": {"mean_number": 3.0, "mean_length_angstrom": 1.55}}, "formation_energy_in_r2scan_ev": {"mean": 8.63, "standard_deviation": 0.24, "sites": 6}}, {"charge": "−1", "sites_by_where_its_carriers_lie": {"on or beside the defect": 6}, "sites_where_it_is_the_lowest_of_the_charges_tried_somewhere_in_the_gap": 6, "sites_by_unpaired_electrons": {"1": 6}, "sites_by_element_with_most_spin": {"S": 6}, "spin_on_the_added_S_where_the_state_has_unpaired_electrons": {"mean": 0.61, "standard_deviation": 0.02, "sites": 6}, "bonds_of_the_added_S": {"O": {"mean_number": 2.0, "mean_length_angstrom": 1.54}}, "formation_energy_in_r2scan_ev": {"mean": 11.68, "standard_deviation": 0.29, "sites": 6}}], "film": {"cells": 6, "atoms_in_a_cell": {"O": 72, "Zr": 36}, "atoms_of_all_its_cells_by_number_of_bonds_in_r2scan": {"O": {"2": 12, "3": 262, "4": 156, "5": 2}, "Zr": {"5": 6, "6": 79, "7": 109, "8": 21, "9": 1}}, "density_in_r2scan_rvv10_g_per_cm3": 5.51, "static_dielectric_constant_in_r2scan": 21.55, "electronic_dielectric_constant_in_r2scan": 4.72, "gap_in_hse06_ev": 5.21, "gap_in_r2scan_ev": 4.05, "cells_found_to_trap_one_hole_stably_with_nothing_added_in_hse06": "6 of 6", "level_of_that_hole_above_valence_edge_in_hse06_ev": {"mean": 0.97, "standard_deviation": 0.06, "sites": 6}, "cells_found_to_trap_one_electron_stably_with_nothing_added_in_hse06": "6 of 6", "level_of_that_electron_above_valence_edge_in_hse06_ev": {"mean": 4.61, "standard_deviation": 0.12, "sites": 6}}, "run_times": ["a batch of r²SCAN relaxations in our DFT code, 142 runs (108 atoms): 10 to 651 s each on 16 vCPUs (AMD EPYC, Intel Xeon).", "a batch of HSE06 relaxations in our DFT code, 36 runs (108 atoms): 42 to 280 s each on 16 vCPUs (AMD EPYC, Intel Xeon).", "a batch of HSE06 single points in our DFT code, 6 runs (108 atoms): 114 to 235 s each on 16 vCPUs (AMD EPYC)."]}